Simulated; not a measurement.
{"formula": "Si5O(PO4)6", "space_group": "R-3", "property": "electronic permittivity and Born charges", "method": {"name": "HSE06 perturbation theory, with the ions held, on the structure from r²SCAN", "program": "dft", "known_error": "In our tests of HSE06 on 19 crystals without moments, the electronic permittivity was typically 2% from the measured one, and at worst 35% too low."}, "notes": ["The indices and the reflectance, at normal incidence, hold well below the gap and above the vibrations, and the polarisability is by Clausius and Mossotti's relation. A single permittivity is a mean over directions, and the single index and the reflectance follow from the mean electronic permittivity. The principal indices are listed lowest first, and the birefringence is their spread.", "Tensors have x along a and y in the plane of a and b, and a Born tensor is that of the atom at its site's listed position, with a row for each direction of the field. An element's sites are numbered in the structure's order.", "The structure's stability wasn't tested in HSE06.", "The remaining notes are on the crystal's structure and ground state.", "The gap in r²SCAN is typically 20 to 30% too narrow, by our tests."], "values": {"electronic_permittivity": 2.39, "refractive_index": 1.55, "principal_refractive_indices": [1.53, 1.555, 1.555], "birefringence": 0.024, "reflectance_below_the_gap": 0.046, "electronic_polarisability_Å3_per_formula_unit": 32.7, "electronic_permittivity_tensor": [[2.42, 0, 0], [0, 2.42, 0], [0, 0, 2.34]], "born_charges_e": [{"site": "Si1", "mean": 4.41, "tensor": [[3.79, -0.47, 0], [0.47, 3.79, 0], [0, 0, 5.67]]}, {"site": "Si2", "mean": 4.17, "tensor": [[4.33, 0.49, 0], [-0.49, 4.33, 0], [0, 0, 3.84]]}, {"site": "Si3", "mean": 3.46, "tensor": [[3.73, 0.31, 0], [-0.31, 3.73, 0], [0, 0, 2.92]]}, {"site": "P", "mean": 3.72, "tensor": [[3.82, -0.39, -0.24], [-0.01, 3.88, -0.39], [0.29, -0.47, 3.45]]}, {"site": "O1", "mean": -1.63, "tensor": [[-1.18, -0.06, 0], [0.06, -1.18, 0], [0, 0, -2.52]]}, {"site": "O2", "mean": -1.68, "tensor": [[-1.25, 0.6, 0.03], [0.69, -2.82, -0.04], [0.05, -0.13, -0.97]]}, {"site": "O3", "mean": -1.7, "tensor": [[-1.2, 0.4, -0.44], [0.33, -1.64, 0.76], [-0.54, 0.76, -2.27]]}, {"site": "O4", "mean": -1.71, "tensor": [[-1.72, 0.79, 0.51], [0.76, -2.09, -0.63], [0.52, -0.59, -1.33]]}, {"site": "O5", "mean": -1.63, "tensor": [[-1.34, 0.22, 0.24], [0.21, -1.88, -0.61], [0.1, -0.54, -1.66]]}]}, "structure": {"cell": {"a": 7.868, "c": 24.196}, "sites": [["Si", "3a", 0, 0, 0], ["Si", "6c", 0, 0, 0.1799], ["Si", "6c", 0, 0, 0.4342], ["P", "18f", 0.0191, 0.2856, 0.9075], ["O", "3b", 0, 0, 0.5], ["O", "18f", 0.0206, 0.8188, 0.4101], ["O", "18f", 0.0647, 0.2092, 0.9593], ["O", "18f", 0.0804, 0.8742, 0.7783], ["O", "18f", 0.0828, 0.87, 0.1374]], "relaxed_in": "r²SCAN", "starting_structure": "a calculated one from the Materials Project"}, "ground_state": {"method": "r²SCAN", "program": "dft", "energy_above_hull_meV_per_atom": 0, "magnetic_order": "none"}, "run_times": {"this_property": ["HSE06 single point (36 atoms, 2×2×2 k-mesh): 14 s on 16 vCPUs (AMD EPYC).", "HSE06 DFPT permittivity and Born charges with their ground state (36 atoms, 2×2×2 k-mesh): 6.7 min on 16 vCPUs (AMD EPYC).", "Together these used 1.8 vCPU-hours."]}}